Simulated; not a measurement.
{"formula": "BaPoS3", "space_group": "Pnma", "property": "electric field gradients and quadrupole couplings", "method": {"name": "r²SCAN+rVV10", "program": "dft", "known_error": "In our tests on 74 crystals, 83 quadrupole couplings of various elements lay typically 10% from the measured ones, and within 25% four times in five, though small ones can be far off."}, "notes": ["The gradients are for atoms at rest. Vzz is the tensor's principal value of largest size. A coupling is the size of eQVzz/h, for the isotope's tabulated quadrupole moment Q (Stone, IAEA, INDC(NDS)-0833, 2021). A site's number counts its element's sites in the structure's order.", "Spin–orbit coupling is left out, which can move the gradients at and beside Po. In our tests it moved some heavy elements' by next to nothing, and Bi's in Bi₂Se₃ by over half.", "We haven't compared a gradient at Po with measurement, so the known error doesn't cover it.", "The remaining notes are on the crystal's structure and ground state.", "Nearly all the compounds of Po from which the hull is built are copies of like elements' compounds, so a missing competing phase is likelier than usual.", "Without spin–orbit coupling, the gap in r²SCAN+rVV10 of a compound of Pb, Bi or Po can be far wider than the real one, as it is in PbTe and Bi₂Te₃.", "With spin–orbit coupling a gap in r²SCAN+rVV10 is usually too narrow, so it needn't be nearer the real one than the gap without."], "values": {"sites": {"Ba": {"Vzz_1e21_V_per_m2": -3.56, "asymmetry": 0.03, "isotope": "137Ba", "quadrupole_coupling_size_MHz": 20.3, "highest_NQR_line_MHz": 10.2}, "Po": {"Vzz_1e21_V_per_m2": -31.3, "asymmetry": 0.17}, "S1": {"Vzz_1e21_V_per_m2": 15.4, "asymmetry": 0.26, "Vzz_axis": "towards a neighbouring Po", "isotope": "33S", "quadrupole_coupling_size_MHz": 25.9, "highest_NQR_line_MHz": 13.1}, "S2": {"Vzz_1e21_V_per_m2": 14.2, "asymmetry": 0.32, "Vzz_axis": "towards a neighbouring Po", "isotope": "33S", "quadrupole_coupling_size_MHz": 23.9, "highest_NQR_line_MHz": 12.1}}}, "structure": {"cell": {"a": 7.205, "b": 7.036, "c": 11.205}, "sites": [["Ba", "4c", 0.245, 0.25, 0.0888], ["Po", "4c", 0.4443, 0.25, 0.7516], ["S", "4c", 0.1293, 0.25, 0.5584], ["S", "8d", 0.1311, 0.5126, 0.8436]], "relaxed_in": "r²SCAN+rVV10", "starting_structure": "a guess, made by putting other elements into another crystal's structure, with its cell estimated from like compounds, by learned potentials and a fit to DFT's volumes"}, "ground_state": {"method": "r²SCAN+rVV10", "program": "dft", "energy_above_hull_meV_per_atom": 0, "magnetic_order": "none"}, "notes_on_the_results": {"notes": ["By Löwdin's projections, S1's p orbital along the axis of Vzz holds 1.27 electrons, and the two across it 1.71 each on average; S2's p orbital along the axis of Vzz holds 1.30 electrons, and the two across it 1.69 each on average. These counts move charge from anions to cations, so they compare only between sites with like neighbours, and to about 0.03 electron. In our tests such counts followed large changes of a gradient, but not always those of about 10%."]}, "run_times": {"this_property": ["r²SCAN+rVV10 single point with electric field gradients (20 atoms, 90 k-points): 29 s on 16 vCPUs (Intel Xeon).", "r²SCAN+rVV10 single point (20 atoms, 90 k-points): 30 s on 16 vCPUs (Intel Xeon).", "Together these used 16 vCPU-minutes."]}}